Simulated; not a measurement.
{"formula": "Mg", "space_group": "P6_3/mmc", "property": "the elastic constants, and the bulk, shear and Young's moduli", "method": {"name": "small strains, starting from the crystal as relaxed in optB88-vdW", "program": "VASP 6.6.1", "run_in": "optB88-vdW", "as_run": ["VASP strained the relaxed crystal, in optB88-vdW."], "in_general": "The cell is strained slightly along each independent direction, its atoms are relaxed, and the elastic constants are read from the stresses, in the ground state's own method and magnetic order. The moduli are Hill's means for a dense polycrystal at 0 K. They say how a perfect crystal gives at first, and nothing of when it yields or breaks. Our DFT code, VASP or ABINIT gives the forces and stresses, and our own scripts fit the constants to them. Outside our DFT code they also relax the atoms, and they correct VASP's stress for its cutoff."}, "notes": ["VASP strained the relaxed crystal, in optB88-vdW."], "values": {"bulk_modulus_in_GPa": 35, "shear_modulus_in_GPa": 17, "Young's_modulus_in_GPa": 43}, "structure": {"cell": {"a": 3.173, "c": 5.223}, "sites": [["Mg", "2c", "1/3", "2/3", 0.25]], "relaxed_in": "optB88-vdW", "starting_structure": "a measured one from the Crystallography Open Database"}, "notes_on_the_results": {"notes": ["Elastic constants in GPa (atoms relaxed under strains of about 2%, x along a and y in the plane of a and b): C₁₁ = 59.1, C₁₂ = 26.2, C₁₃ = 21.5, C₃₃ = 56.4, C₄₄ = 16.1.", "A polycrystal, by Hill's mean: bulk modulus 34.7 GPa, shear modulus 16.7 GPa, Young's modulus 43.2 GPa, Poisson's ratio 0.29."]}, "run_times": {"this_calculation": ["The learned potential PET-OMat, finite-difference Hessian to precondition DFT's relaxation, 4 runs (2 atoms): 1 to 12 s each on 4 vCPUs (AMD EPYC), summing to 25 s.", "VASP, optB88-vdW relaxation in a fixed cell for the elastic constants, 4 runs (2 atoms, 10,816 k-points): from 53 s (1 step) to 7.0 min (3 steps) on 16 vCPUs, summing to 15 min.", "Together these used 3.9 vCPU-hours."]}}